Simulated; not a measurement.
{"step": "Al(C2H5)Cl* → AlCl* + C2H5*", "face": "RuAl(110)", "about": "Part of a network of reactions for the thermal atomic layer deposition of RuAl on itself. The slab was cut from the crystal at rev-vdW-DF2's lattice (a = 2.993 Å), and is 6.3 Å thick, with its lowest 50% of atoms held and Al and Ru outermost. In rev-vdW-DF2 its surface energy is 42% above that of the lowest face that was tried, (100), at chemical potentials midway between those of the film's equilibria with its two neighbouring solids. In rev-vdW-DF2's tests of this slab with Cl, CO and an adatom, a finer k-mesh than the energies' moved an energy of adsorption by up to 0.007 eV (0.4%), a wider cell (where the site was the same) by 0.01 eV (0.6%), and more held layers by 0.05 eV (2.7%), where the percentages are of those energies' mean size. The clean slab has no moment in rev-vdW-DF2, but r²SCAN+rVV10 has a magnetic state that is 1 meV an atom lower, which isn't used.", "method": "Plane-wave PAW DFT in our DFT code. rev-vdW-DF2 made the structures and vibrations, from starts that learned potentials proposed, and r²SCAN+rVV10, optB88-vdW and RPBE are single points on those structures. optB88-vdW is close kin to rev-vdW-DF2, so their agreement shows little, and RPBE has no dispersion, so it binds large fragments too weakly. A star marks what is adsorbed. Each fragment is alone in its cell on a clean face, where a film that grows is crowded and rough. Energies are electronic, with no zero-point energy unless they say so. The slab is Al32Ru32, with its lowest 32 atoms held, in a cell of 1.01 nm² by 25 Å, with a dipole correction. Its k-mesh is 2×2 shifted for structures and 3×3 for energies, which are extrapolated from a Gaussian smearing of 0.2 eV. Each energy had a search for lower electronic states. rev-vdW-DF2's also tested for a magnet, and the other methods have spin only where it found one. Wavenumbers are with the slab held still, so by the reduced mass the stretch of a bond to one of its atoms is too low, by up to about half where that atom is much the lighter. Reactants and products are each at their lowest found, and apart, from runs that aren't among those timed here. Atoms count as bonded within 1.22 times the sum of their covalent radii plus 0.1 Å, and hollows of different stacking aren't told apart.", "search": "The learned potential PET-MAD began 18 scans and 40 guesses with the bonds half made, and refined the lowest, which it also tried at 24 other places. Another learned potential climbed from 32 copies of the lowest tops. DFT tried 4 of the lowest paths, and a lower one may exist. Moves between sites and conformers are taken to be faster than the step. One calculator jumped between all these structures, which is the likely cause of any warning on its trajectory's energy.", "known_errors": ["Against 15 barriers of small molecules on Ru, Rh, Ir and NiAl, derived from measurements (three are those of functionals that match molecular beams, one of them RPBE), the mean absolute error was 0.41 eV (46% of the mean size) in rev-vdW-DF2, 0.50 (55%) in r²SCAN+rVV10, 0.35 (39%) in optB88-vdW and 0.16 (18%) in RPBE. On average rev-vdW-DF2 put the 7 from the gas 0.56 eV (77%) too low, the 5 splittings on the surface 0.29 eV (31%) too low and the 3 recombinations 0.28 eV (22%) too high. In rev-vdW-DF2, 29 differences between them of over 0.2 eV (0.87 on average) were 58% off, and 86% had the right sign. So rev-vdW-DF2 missed our pass mark (0.2 eV and 25%, with differences under 50% off and 85% right in sign). RPBE met it. Trends between faces are barely tested. No measured case had a halogen, a precursor or a large ligand, or was on Mo or a silicide.", "In all 26 whole reactions that were checked against tabulated enthalpies (of metal halides, carbonyls and RuO₄), all four methods put the way from the gaseous precursor to the film too far uphill, by a mean 1.6 to 1.9 eV a molecule (47% to 57% of the mean size). Their spread doesn't show this error, and how it's shared among the steps is unknown.", "A random 162 steps were searched again on PET-MAD alone, about three times as hard and from another seed. In rev-vdW-DF2 its top was over 0.1 eV lower (about 14% of a typical barrier) in 24, and that much higher in 11. Only 10 of the lower ones were converged saddles that lead to the products, and those were at most 0.5 eV lower.", "As a test of the program alone, VASP made r²SCAN+rVV10 single points on the same structures for 1099 steps of smaller fragments without spin. Its barriers differed from our DFT code's by a mean 0.004 eV (0.6% of their mean size), and by at most 0.03."], "outcome": "The top is a saddle that was converged on DFT's forces, with a negative curvature along its mode. DFT relaxations from its two sides gave the structures before and after it. Those could stop at 0.05 eV/Å, so either may be a shelf and no true minimum.", "top_above_the_reactants_eV": {"rev-vdW-DF2": 0.25, "r²SCAN+rVV10": 0.2, "optB88-vdW": 0.35, "RPBE": 0.33, "range": "0.15 eV, 53% of their mean size (0.15 eV without RPBE)"}, "reaction_energy_eV": {"rev-vdW-DF2": -0.24, "r²SCAN+rVV10": -0.35, "optB88-vdW": -0.07, "RPBE": -0.15, "range": "0.28 eV, 138% of their mean size (0.28 eV without RPBE)", "signs": "agree"}, "rates": {"about": "By transition-state theory, at kT/h over the highest in free energy of the top and the two sides, with no tunnelling, diffusion or count of equivalent paths. Where two fragments meet, a constant is per site, and is to be multiplied by both coverages. The adsorbate's atoms vibrate harmonically on a rigid slab, with imaginary modes and those under 50 cm⁻¹ raised to that, which understates the entropy of what is loosely bound.", "°C": [200, 300, 400], "forward": {"rev-vdW-DF2_zero_point_change_to_the_top_eV": -0.03, "rev-vdW-DF2_prefactor_over_the_top_at_300_°C_per_s": "2.4e+12", "log10_rate_constant_per_s": {"rev-vdW-DF2": [10.0, 10.4, 10.7], "r²SCAN+rVV10": [10.6, 10.9, 11.2], "optB88-vdW": [9.0, 9.6, 10.0], "RPBE": [9.2, 9.8, 10.2], "range": [1.6, 1.3, 1.2], "range_without_RPBE": [1.6, 1.3, 1.2]}}, "backward": {"rev-vdW-DF2_zero_point_change_to_the_top_eV": 0.01, "rev-vdW-DF2_prefactor_over_the_top_at_300_°C_per_s": "7.2e+12", "log10_rate_constant_per_s": {"rev-vdW-DF2": [7.5, 8.5, 9.2], "r²SCAN+rVV10": [6.9, 7.9, 8.7], "optB88-vdW": [8.2, 9.1, 9.7], "RPBE": [7.6, 8.6, 9.3], "range": [1.3, 1.2, 1.0], "range_without_RPBE": [1.3, 1.2, 1.0]}}}, "in_rev-vdW-DF2": {"apart": {"Al(C2H5)Cl*": "Al to 1 Al and 2 Ru; Cl to 1 Ru", "AlCl*": "Al to 2 Al and 2 Ru", "C2H5*": "C to 1 Al and 2 Ru; H to 1 Ru (×2); C to 1 Ru"}, "along_the_path": {"before": {"eV_against_the_top_on_the_structures_mesh": -0.09, "parting_Al1–C2_Å": 2.5, "bonded": "Al to 2 Al and 2 Ru; C to 1 Ru; H to 1 Ru"}, "top": {"eV_against_the_top_on_the_structures_mesh": 0.0, "parting_Al1–C2_Å": 3.21, "bonded": "Al to 2 Al and 2 Ru; C to 1 Al and 1 Ru; C to 1 Ru; H to 1 Ru"}, "after": {"eV_against_the_top_on_the_structures_mesh": -0.44, "parting_Al1–C2_Å": 3.53, "bonded": "Al to 2 Al and 2 Ru; C to 1 Al and 2 Ru; H to 1 Ru (×2); C to 1 Ru"}}, "at_the_top": {"bonds_to_the_slab_Å": {"Al1–Ru(s)": [2.38, 2.5], "Al1–Al(s)": [2.81, 2.9], "C2–Ru(s)": [2.33], "C2–Al(s)": [2.39], "C5–Ru(s)": [2.54], "H8–Ru(s)": [1.9]}, "own_bonds_Å": {"C2–H3": 1.12, "C2–H4": 1.1, "C2–C5": 1.52, "C5–H6": 1.1, "C5–H7": 1.1, "C5–H8": 1.16, "Al1–Cl9": 2.12}, "bader_charge_e": 0.49, "bader_charges_e": {"Al1": 1.68, "C2": -0.35, "H3": -0.05, "H4": 0.03, "C5": -0.03, "H6": 0.04, "H7": 0.03, "H8": -0.03, "Cl9": -0.81}, "work_function_eV": {"clean": 4.91, "with_it": 4.88}, "d_band_centre_of_the_bonded_atoms_when_clean_eV": -0.83, "largest_move_of_a_slab_atom_Å": 0.25, "wavenumbers_cm-1": "166i 39 68 101 142 162 169 208 241 264 333 485 545 872 968 982 1147 1198 1305 1358 1391 1542 2322 2773 2916 2927 3022", "structure_Å": "Al1 0.00 0.00 1.91; C2 -2.52 -1.99 1.97; H3 -3.54 -1.55 2.10; H4 -1.94 -1.36 2.66; C5 -2.54 -3.40 2.54; H6 -3.27 -3.49 3.36; H7 -1.54 -3.68 2.92; H8 -2.88 -4.29 1.89; Cl9 -0.05 -0.01 4.03; Al(s) -1.89 1.08 -0.01; Al(s) 1.52 -1.36 -0.02; Ru(s) 0.73 1.14 -0.04; Ru(s) -1.13 -1.42 0.19; Al(s) -3.68 -1.31 -0.01; Ru(s) -2.75 -3.82 0.05"}}, "run_times": ["a search for a fragment's poses with the learned potential PET-MAD (73 atoms): 712 s on 16 vCPUs (Intel Xeon).", "a search for a step's saddles with the learned potential PET-MAD (73 atoms): 953 s on 16 vCPUs (Intel Xeon).", "rev-vdW-DF2 search for a saddle and its ends in our DFT code, with the learned potential PET-MAD choosing the steps, 2 runs (73 atoms): 515 to 853 s each on 16 vCPUs (AMD EPYC).", "rev-vdW-DF2 relaxation of a slab in our DFT code (64 atoms): 22 s on 16 vCPUs (AMD EPYC).", "rev-vdW-DF2 single point on a slab in our DFT code, with a search for lower electronic states, 3 runs (64 to 73 atoms): 15 to 615 s each on 16 vCPUs (AMD EPYC, Intel Xeon).", "r²SCAN+rVV10 single point on a slab in our DFT code, with a search for lower electronic states, 2 runs (64 to 73 atoms): 105 to 202 s each on 16 vCPUs (AMD EPYC, Intel Xeon).", "optB88-vdW single point on a slab in our DFT code, with a search for lower electronic states, 2 runs (64 to 73 atoms): 29 to 58 s each on 16 vCPUs (AMD EPYC).", "RPBE single point on a slab in our DFT code, with a search for lower electronic states, 2 runs (64 to 73 atoms): 24 to 30 s each on 16 vCPUs (AMD EPYC).", "searches for saddles and their ends with a learned potential, and not DFT (73 atoms): 7 s on one shared H100.", "rev-vdW-DF2 force constants of an adsorbate by finite differences in our DFT code, 2 runs (73 atoms): 337 to 611 s each on 16 vCPUs (Intel Xeon)."]}